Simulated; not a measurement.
{"formula": "Y2C", "space_group": "R-3m", "property": "core-level binding energy in X-ray photoemission", "of": {"line": "C 1s"}, "method": {"name": "HSE06 without the valence electrons' spin–orbit coupling, with a core electron lifted to the Fermi level on one atom in a supercell of 48 atoms, and the valence electrons relaxed (ΔSCF)", "program": "dft", "known_error": "In our tests without moments, this calculation in HSE06 missed 25 measured lines of B to Ti by 0.45 eV on average, mostly on the low side."}, "notes": ["The spins were started in the crystal's ferromagnetic order.", "The energies are the calculation's own, with no measured line to set their scale. In the supercell, the DFT code's search for a lower state of the electrons was off. Satellites, vibrations and surfaces are left out."], "caution": "The crystal's structure or ground state is in some doubt; see the notes after the results.", "values": {"binding_energy_from_the_fermi_level_eV": 280.91, "counted_from": "the Fermi level"}, "structure": {"cell": {"a": 3.609, "c": 18.311}, "sites": [["Y", "6c", 0, 0, 0.2601], ["C", "3a", 0, 0, 0]], "relaxed_in": "r²SCAN+rVV10", "starting_structure": "a measured one from the Crystallography Open Database"}, "ground_state": {"method": "r²SCAN+rVV10", "program": "dft", "energy_above_hull_meV_per_atom": 0, "magnetic_order": "ferromagnetic"}, "notes_on_the_results": {"notes": ["The same calculation in plain r²SCAN gives 281.19 eV. Part of that difference is the core's own, and alike in all of the element's crystals.", "The remaining notes are on the crystal's structure and ground state.", "Learned potentials relaxed some other structures of this formula and put them higher, and DFT didn't calculate them, so one may still be lower.", "DFT often gives a metal weak moments that the real one lacks, so this one's may not be real."]}, "run_times": {"this_property": ["HSE06 single point (3 atoms, 432 k-points, spin-polarised): 35 s on 16 vCPUs (AMD EPYC).", "HSE06 ΔSCF core-level binding energy from a ground state and a core-hole run (48 atoms, 3×3×3 k-mesh, spin-polarised): 30 min on 32 vCPUs (Intel Xeon).", "r²SCAN+rVV10 single point (3 atoms, 432 k-points, spin-polarised): 6 s on 4 vCPUs (AMD EPYC).", "r²SCAN single point (3 atoms, 432 k-points, spin-polarised): 5 s on 4 vCPUs (AMD EPYC).", "r²SCAN ΔSCF core-level binding energy from a ground state and a core-hole run (48 atoms, 3×3×3 k-mesh, spin-polarised): 99 s on 16 vCPUs (AMD EPYC).", "Together these used 16 vCPU-hours."]}}